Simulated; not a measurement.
{"formula": "Hf2Rh3Al9", "space_group": "C2/c", "property": "electric field gradients and quadrupole couplings", "method": {"name": "r²SCAN", "program": "dft", "known_error": "In our tests on 74 crystals, 83 quadrupole couplings of various elements lay typically 10% from the measured ones, and within 25% four times in five, though small ones can be far off."}, "notes": ["The gradients are for atoms at rest. Vzz is the tensor's principal value of largest size. A coupling is the size of eQVzz/h, for the isotope's tabulated quadrupole moment Q (Stone, IAEA, INDC(NDS)-0833, 2021). A site's number counts its element's sites in the structure's order.", "Spin–orbit coupling is left out, which can move the gradients at and beside Hf. In our tests it moved some heavy elements' by next to nothing, and Bi's in Bi₂Se₃ by over half."], "caution": "Some of these results are doubtful; see the notes after them.", "structure": {"cell": {"a": 12.854, "b": 7.398, "c": 10.084, "beta": 114.98}, "sites": [["Hf", "8f", 0.1697, 0.0837, 0.2498], ["Rh", "4c", 0.25, 0.25, 0], ["Rh", "8f", 0.0868, 0.2399, 0.5001], ["Al", "4e", 0, 0.3631, 0.25], ["Al", "8f", 0.0579, 0.0802, 0.9229], ["Al", "8f", 0.1038, 0.4146, 0.0596], ["Al", "8f", 0.1071, 0.3113, 0.7477], ["Al", "8f", 0.2257, 0.4153, 0.4248]], "relaxed_in": "r²SCAN", "starting_structure": "a calculated one from the Alexandria database"}, "values": {"sites": {"Hf": {"Vzz_1e21_V_per_m2": -6.17, "asymmetry": 0.31, "isotope": "177Hf", "quadrupole_coupling_size_MHz": 503, "highest_NQR_line_MHz": 107}, "Rh1": {"Vzz_1e21_V_per_m2": -4.25, "asymmetry": 0.22}, "Rh2": {"Vzz_1e21_V_per_m2": 2.31, "asymmetry": 0.94}, "Al1": {"Vzz_1e21_V_per_m2": -2.19, "asymmetry": 0.29, "Vzz_axis": "at 22° to its shortest bond (to Rh)", "isotope": "27Al", "quadrupole_coupling_size_MHz": 7.76, "highest_NQR_line_MHz": 2.29}, "Al2": {"Vzz_1e21_V_per_m2": 1.62, "asymmetry": 0.06, "Vzz_axis": "at 71° to its shortest bond (to Rh)", "isotope": "27Al", "quadrupole_coupling_size_MHz": 5.74, "highest_NQR_line_MHz": 1.72}, "Al3": {"Vzz_1e21_V_per_m2": 3.34, "asymmetry": 0.05, "Vzz_axis": "at 75° to its shortest bond (to Rh)", "isotope": "27Al", "quadrupole_coupling_size_MHz": 11.9, "highest_NQR_line_MHz": 3.55}, "Al4": {"Vzz_1e21_V_per_m2": -2.0, "asymmetry": 0.32, "Vzz_axis": "at 21° to its shortest bond (to Rh)", "isotope": "27Al", "quadrupole_coupling_size_MHz": 7.08, "highest_NQR_line_MHz": 2.08}, "Al5": {"Vzz_1e21_V_per_m2": 1.63, "asymmetry": 0.13, "Vzz_axis": "at 67° to its shortest bond (to Rh)", "isotope": "27Al", "quadrupole_coupling_size_MHz": 5.79, "highest_NQR_line_MHz": 1.73}}}, "ground_state": {"method": "r²SCAN", "program": "dft", "energy_above_hull_meV_per_atom": 0, "magnetic_order": "none"}, "notes_on_the_results": {"notes": ["By Löwdin's projections, Al1's p orbital along the axis of Vzz holds 0.77 electrons, and the two across it 0.72 each on average; Al3's p orbital along the axis of Vzz holds 0.61 electrons, and the two across it 0.79 each on average; Al4's p orbital along the axis of Vzz holds 0.78 electrons, and the two across it 0.73 each on average. These counts move charge from anions to cations, so they compare only between sites with like neighbours, and to about 0.03 electron. In our tests an imbalance of under 0.2 electron followed the gradient poorly.", "At Hf, Rh1 and Rh2, a coarser mesh of k-points may change the gradient by up to a quarter, or by 0.04 × 10²¹ V/m² where it is small.", "Where the asymmetry is near 1, Vzz's sign and axis say little."]}, "run_times": {"this_property": ["r²SCAN single point with electric field gradients, 2 runs (28 atoms): 15 s (240 k-points) and 33 s (144 k-points) on 16 vCPUs.", "r²SCAN single point (28 atoms, 240 k-points): 22 s on 16 vCPUs (AMD EPYC).", "Together these used 19 vCPU-minutes."]}}